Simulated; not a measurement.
{"what": "Modifying a surface, as before an etch: added F, on bare Ge(100), with buckled dimers (p(2×2))", "coverage": "20 F atoms in the cell, which is 15.6 per nm², or 5/2 for each (1×1) cell of the unreconstructed face", "series": "The coverage changes, through 2, 4, 6, 8, 10, 12, 16 and 20 in the cell.", "method": "Plane-wave PAW DFT in our DFT code, with a smooth cutoff centred on 570 eV, a Γ-centred 3×3 mesh, a dipole correction, and Gaussian smearing of 0.02 eV, extrapolated to zero. Slabs and gases were relaxed in r²SCAN+rVV10. RPBE, rev-vdW-DF2 and HSE06 are single points on the r²SCAN+rVV10 structures and lattice, and of those only rev-vdW-DF2 has dispersion. The cell keeps the untreated lattice, so a modified layer can be strained. Energies have no zero-point, thermal or spin–orbit terms, and none is a barrier. Each slab's energy had a search for lower electronic states, spin-polarised ones included (a lighter one in HSE06). Each gas is the lowest of a few shapes, in each functional's own lowest spin, which needn't be the measured ground state.", "starting_surface": "Ge₅₆H₁₆, over 128.0 Å². The slab was cut from the bulk crystal, with 7 atomic layers and an H-capped back. The lowest 2 layers and their H are held. The p(2×2) buckling stands in for the real face's closely related c(4×2).", "search": "Basin hopping with short anneals, on the learned potentials PET-MAD-XS and PET-MAD-S (1.6), which have no spin, tried 15,401 structures, with the added atoms on the surface, in its bonds and beneath it. From the lowest, 400 more were tried on another learned potential. The lowest structures on like materials were also tried here, first on a learned potential. The surface's own atoms could move, but none was added or lost. A structure didn't count if a molecule had come off, if two like added atoms had bonded, if one lay among the held atoms, or if it stood over 6 Å above the starting top. DFT calculated 20 of them and relaxed 9, with PET-MAD-S choosing the optimiser's steps. The lowest in this cell needn't be the real surface's form, nor one that it can reach.", "known_errors": "This kind's check against measurements passed for structures, and missed for energies and levels. In r²SCAN+rVV10, 25 bond lengths of adatoms on metals, Si and Ge were off by a mean 1.3% (0.03 Å), and the commonest site was right in all 30 layers, though for I on Ni(100) the lowest structure was a rebuilt one, and not the measured overlayer. It overbound H, O, Cl and I on metals by a mean 12% of the bond to the free atom (0.41 eV in 14 cases, against a mark of 8%), and by 28% in the four with a halogen. On those 14, rev-vdW-DF2 erred by 12% and RPBE by 5%. They take the lowest calculated coverage, which can be below the measured one. In r²SCAN+rVV10, eight changes of a work function, ionisation energy or electron affinity were off by a mean 38% (0.51 eV, against a mark of 25%), and 11 of 12 measured signs were right. The largest error was 87% (2.6 eV), for O on diamond, where the search found a rebuilt layer that the real surface needn't have. No binding energy was checked on a semiconductor. Against nine measured enthalpies of reactions among main-group gases, the bare electronic energies were off by a mean 2% (0.16 eV) in r²SCAN+rVV10, 8% in RPBE, 5% in rev-vdW-DF2 and 2% in HSE06. Against four of tungsten's fluorides, which also lack spin–orbit coupling, r²SCAN+rVV10 overbound by a mean 7% (0.9 eV). Removal energies haven't been checked against measurements, and aren't etch rates. They can jump by several eV between coverages, with how well the hole heals. Of about 1,600 whose remaining atoms another calculation also reached, a fifth were over 10% lower with the rest in its lowest known form. RPBE's removal energies can be far below the others'. In one test each on Si, TiN and HfO₂, relaxing the slabs in RPBE at its own volume raised them by 1, 5 and 19% (up to 0.65 eV), which closed under a fifth of that difference. A second search, twice as hard and from another seed, ended over 0.05 eV a cell above or below the first in 3 of 78 plain overlayers, and in 33 of 76 rebuilt layers. Those 33 differed by a median 3% of the mean reaction energy (0.04 eV), and four by over 10%. On the same structures and one k-point, VASP differed from our DFT code by a mean 0.7% in both 173 reaction energies (0.01 eV) and 100 removal energies (0.03 eV). Lower structures can still have been missed. A rebuilt layer's shift of levels depends on the structure that its search ended in, which all the methods share. In 76 such layers a second search moved it by a mean 22% (0.24 eV) in r²SCAN+rVV10, and by up to 2 eV, with a change of sign. It moved 78 plain overlayers' shifts by a mean 4%, and seven of those by 0.05 to 0.5 eV.", "lowest_structure_in_r²SCAN+rVV10": "Back bonds broken in the cell: 8. Added atoms that lie beneath a neighbour: 2. Atoms other than H, N, O, S and halogens that lie over 1.2 Å from the starting places that they best match: 6 Ge (up to 1.9 Å). New bonds among the surface's own atoms: 2 Ge–Ge.", "reaction_energies_eV (negative is downhill)": [{"reaction": "1/2 F₂(g) → F(surface)", "mean_from_the_starting_surface": {"r²SCAN+rVV10": -3.54, "RPBE": -3.03, "rev-vdW-DF2": -3.27, "HSE06": -3.36}, "methods_on_its_sign": "they agree", "mean_from_16_to_20_in_the_cell": {"r²SCAN+rVV10": -3.27, "RPBE": -2.95, "rev-vdW-DF2": -3.08, "HSE06": -3.1}}, {"reaction": "F(g) → F(surface)", "mean_from_the_starting_surface": {"r²SCAN+rVV10": -4.4, "RPBE": -4.01, "rev-vdW-DF2": -4.45, "HSE06": -4.13}, "methods_on_its_sign": "they agree"}, {"reaction": "HF(g) → F(surface) + 1/2 H₂(g)", "mean_from_the_starting_surface": {"r²SCAN+rVV10": -0.72, "RPBE": -0.33, "rev-vdW-DF2": -0.56, "HSE06": -0.45}, "methods_on_its_sign": "they agree"}], "taking_off_an_atom": {"about": "The energy to take one atom of the surface into the gas, alone or with ligands from within 5 Å. PET-MAD-S ranked up to 12 unlike atoms that have enough within that reach, mostly with only their own and the nearest others, and DFT relaxed what the easiest of those left behind. That had no further search, so each value is an upper bound on its reaction's energy in this cell. A lone atom was taken from a modified site. Bonds and moves are net changes, since a like atom can drop into the hole. Only these products were tried.", "from_this_surface": [{"leaves_as": "GeF₃(g)", "its_unpaired_electrons_in_r²SCAN+rVV10": 1, "energy_eV": {"r²SCAN+rVV10": 2.86, "RPBE": 1.36, "rev-vdW-DF2": 2.41, "HSE06": 2.19}, "methods_on_the_sign": "they agree", "bonds_cut": {"Ge–Ge": 1}, "its_ligands": "It had 3 of its 3 ligands already.", "atoms_tried": 10, "largest_move_of_the_rest_Å": 0.46}, {"leaves_as": "GeF₂(g)", "its_unpaired_electrons_in_r²SCAN+rVV10": 0, "energy_eV": {"r²SCAN+rVV10": 1.79, "RPBE": -0.09, "rev-vdW-DF2": 0.82, "HSE06": 1.18}, "methods_on_the_sign": "they disagree, though the two with dispersion agree", "bonds_cut": {"Ge–Ge": 2}, "net_bonds_gained_by_the_rest": {"Ge–Ge": 1}, "its_ligands": "It had 2 of its 2 ligands already.", "atoms_tried": 8, "largest_move_of_the_rest_Å": 0.57}, {"leaves_as": "GeF₄(g)", "its_unpaired_electrons_in_r²SCAN+rVV10": 0, "energy_eV": {"r²SCAN+rVV10": 1.67, "RPBE": 0.01, "rev-vdW-DF2": 1.06, "HSE06": 0.82}, "methods_on_the_sign": "too near zero to tell", "bonds_cut": {"Ge–F": 3, "Ge–Ge": 1}, "net_bonds_gained_by_the_rest": {"Ge–F": 2}, "its_ligands": "It had 3 of its 4 ligands, but by the net change it left 1 of those behind, and took 2 from other atoms.", "atoms_tried": 8, "largest_move_of_the_rest_Å": 2.32}], "from_the_starting_surface": [{"leaves_as": "Ge(g)", "its_unpaired_electrons_in_r²SCAN+rVV10": 2, "energy_eV": {"r²SCAN+rVV10": 5.17, "RPBE": 4.04, "rev-vdW-DF2": 4.58, "HSE06": 4.93}, "methods_on_the_sign": "they agree", "bonds_cut": {"Ge–Ge": 3}, "atoms_tried": 4, "largest_move_of_the_rest_Å": 0.74}]}, "the_modified_layer": {"about": "All in r²SCAN+rVV10, as means over each group. For the surface's own atoms, two numbers are the values before and after the modification. Bonds are judged by distance. A back bond joins two of the starting surface's atoms, other than H and terminal groups, and counts as broken once it's 25% longer or another atom has gone into it. ICOHP (more negative for a stronger covalent bond, and not a bond energy) and the bond order ICOBI come from our DFT code's own, still provisional projection, and compare only between bonds of the same elements. Bader's charges are left out where their basins are in doubt. Löwdin's depend on the projection, and show only trends.", "added_atoms": [{"atoms": "18 F, bonded to 1 Ge", "height_over_those_Å": 0.81, "Bader_charge_e": -0.7, "Löwdin_charge_e": -0.45, "F–Ge": {"length_Å": 1.728, "range_Å": [1.69, 1.78], "ICOHP_eV": -7.3, "ICOBI": 0.68}}, {"atoms": "2 F, bonded to 1 Ge, with at least one of those over 0.6 Å above it", "height_over_those_Å": -0.68, "Bader_charge_e": -0.76, "Löwdin_charge_e": -0.5, "F–Ge": {"length_Å": 1.781, "ICOHP_eV": -6.36, "ICOBI": 0.56}}], "lowest_and_highest_added_atom_over_the_starting_top_Å": [-0.58, 1.58], "mean_distance_to_the_nearest_like_added_atom_Å": {"F": 2.65}, "the_surface's_atoms": [{"atoms": "4 Ge, bonded to 2 F of the added atoms", "rise_Å": 0.08, "Bader_charge_e": [0.07, 1.36], "change_of_Löwdin_charge_e": 1.06, "back_bonds_an_atom": {"before": 3.0, "kept": 2.0, "broken": 1.0}, "kept_back_bonds": {"to": "Ge", "length_Å": [2.484, 2.419], "ICOHP_eV": [-4.97, -5.54], "ICOBI": [0.89, 0.836]}}, {"atoms": "4 Ge, bonded to 3 F of the added atoms", "rise_Å": 0.74, "Bader_charge_e": [0.07, 1.96], "change_of_Löwdin_charge_e": 1.45, "back_bonds_an_atom": {"before": 3.0, "kept": 1.0, "broken": 2.0}, "kept_back_bonds": {"to": "Ge", "length_Å": [2.485, 2.405], "ICOHP_eV": [-4.96, -5.79], "ICOBI": [0.889, 0.844]}}], "broken_back_bonds_in_the_cell": 8}, "levels_eV": {"about": "The edges are the highest filled and lowest empty levels on the mesh, from the vacuum over the top face. The whole slab's are often states of its untreated back. They are a thin slab's, which may be surface states, and aren't the bulk's ionisation energy or electron affinity.", "edges": {"r²SCAN+rVV10": {"before": {"whole_slab": [-4.97, -4.65]}, "after": {"whole_slab": [-7.71, -6.24]}}, "HSE06": {"before": {"whole_slab": [-5.07, -4.41]}, "after": {"whole_slab": [-8.05, -6.15]}}}, "rise_of_the_vacuum_level_over_the_held_atoms'_potential": {"r²SCAN+rVV10": 2.6, "RPBE": 2.56, "rev-vdW-DF2": 2.68, "HSE06": 2.8}}, "other_structures": {"others_that_r²SCAN+rVV10_relaxed_to_within_0.01_to_0.2_eV_a_cell": 2}, "structure": {"about": "Relaxed in r²SCAN+rVV10, in Cartesian Å, and without its 48 deepest atoms.", "cell": [[11.313, 0.0, 0.0], [0.0, 11.313, 0.0], [0.0, 0.0, 29.0]], "added": ["F 6.32 7.22 13.26", "F 0.66 1.57 13.26", "F 4.41 5.05 13.23", "F 10.07 10.71 13.23", "F 11.14 5.88 13.04", "F 5.49 0.22 13.04", "F 2.95 8.33 12.96", "F 8.60 2.67 12.96", "F 8.83 8.19 12.88", "F 3.17 2.53 12.88", "F 2.78 11.27 12.45", "F 8.44 5.61 12.45", "F 5.79 2.86 12.27", "F 0.13 8.52 12.27", "F 7.08 9.92 11.66", "F 1.42 4.26 11.65", "F 6.21 5.13 11.13", "F 0.55 10.79 11.13", "F 4.30 6.94 11.09", "F 9.95 1.28 11.09"], "others": ["Ge 1.98 1.46 12.19", "Ge 7.63 7.12 12.19", "Ge 4.83 4.24 11.81", "Ge 10.49 9.89 11.81", "Ge 0.18 5.50 11.42", "Ge 5.83 11.15 11.42", "Ge 3.07 8.21 11.27", "Ge 8.72 2.55 11.27", "Ge 9.87 4.31 10.07", "Ge 4.21 9.96 10.07", "Ge 1.33 7.10 10.01", "Ge 6.99 1.44 10.01", "Ge 7.57 7.62 9.84", "Ge 1.92 1.97 9.84", "Ge 3.67 3.76 9.76", "Ge 9.32 9.41 9.76", "Ge 0.00 2.92 8.63", "Ge 5.66 8.58 8.63", "Ge 8.50 5.72 8.61", "Ge 2.85 0.06 8.61", "Ge 2.74 5.67 8.57", "Ge 8.39 0.01 8.57", "Ge 11.24 8.48 8.56", "Ge 5.58 2.82 8.56"]}, "run_times": ["r²SCAN+rVV10 relaxation of the starting surface in our DFT code, with other functionals' single points (72 atoms): 644 s on 16 vCPUs (AMD EPYC).", "r²SCAN+rVV10 relaxations of a gas in our DFT code, with other functionals' single points, 8 runs (1 to 5 atoms): 29 to 1,851 s each on 8 vCPUs (AMD EPYC).", "r²SCAN+rVV10 relaxations with the treatment undone, in our DFT code (72 atoms): 218 s on 16 vCPUs (AMD EPYC 9755).", "r²SCAN+rVV10 relaxations of the surfaces that products leave behind, in our DFT code, with other functionals' single points (71 atoms): 2,861 s on 16 vCPUs (AMD EPYC).", "HSE06 single points in our DFT code, from r²SCAN+rVV10's states, 2 runs (71 to 92 atoms): 132 to 162 s each on one H200.", "basin hopping on the learned potentials PET-MAD-XS and PET-MAD-S (1.6), 2 runs (92 atoms): 1,665 to 2,074 s each on 16 vCPUs (AMD EPYC).", "random changes to structures, with no calculation, 2 runs: 6 s each on 4 vCPUs (AMD EPYC).", "relaxations with a learned potential, and not DFT, 3 runs (92 atoms): 1 to 38 s each on one shared H100.", "r²SCAN+rVV10 relaxations of a coverage's candidates in our DFT code, with other functionals' single points (92 atoms): 3,910 s on 16 vCPUs (AMD EPYC).", "r²SCAN+rVV10 relaxations of the surfaces that products leave behind, in our DFT code, with other functionals' single points (88 atoms): 5,047 s on 32 vCPUs (AMD EPYC).", "a look for atoms to remove, on the learned potential PET-MAD-S (1.6): 140 s on 32 vCPUs (AMD EPYC 9755)."]}